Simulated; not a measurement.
{"material": "amorphous Zr₃₅Al₂₇Ti₂₁Si₁₇ oxide", "family": "optical oxide films and glasses", "design": {"base": "Zr", "second": "Al", "second_percent": 27, "third": "Si", "third_percent": 17, "fourth": "Ti", "fourth_percent": 21}, "nominal_atomic_percent": {"Al": 9.42, "O": 65.1, "Si": 5.93, "Ti": 7.33, "Zr": 12.22}, "method": "One cell of this glass, which learned potentials quenched from the melt and DFT then relaxed. One cell's values scatter about the glass's. Springs kept the hot anions from pairing. So fast a quench leaves more disorder than a real glass has, and the composition may really crystallise or unmix. VASP then calculated the cells in r²SCAN+rVV10 at one k-point, without spin. A cell counts as relaxed if no force is over 0.15 eV/Å. A learned potential proposes how the ions follow a strain or a field, and directions in which it slides are pinned. That can leave one cell's modulus a fifth too high. The moduli are Voigt's averages, an upper bound. Neighbours are counted within 1.32 times the cation's usual distance to its three nearest anions, and their means are over the cations. The mean bond length averages each kind of bond's median. The formation energy is from the elements' crystals and molecules, whose runs had their own cutoff and k-meshes, with no correction. The electrons' responses are plain r²SCAN's. The spectrum is of independent electrons on a finer mesh, with the empty bands raised by HSE06's shift. Tauc's line is fitted where α is 30,000 to 200,000 per cm, and no gap is given where it ends well below the cells' lowest transitions. The index is at 633 nm, from ε∞ in a finite field, with that spectrum's dispersion.", "check_against_measurements": {"summary": "Against measurements on dense films and bulk glasses of oxides and oxynitrides, this method's mean error, and its root-mean-square error in a change, were: density 1% low and 5% (45 cases); Young's modulus 18% low and 21% (29 cases); index 1% high and 3% (34 cases); dielectric constant κ 3% low and 37% (76 cases); Tauc gap 13% low and 23% (31 cases, and 1 with no value). Over amorphous materials of all sorts, they were 1% high and 2% for 50 bond lengths, and 1% high and 13% for 53 coordination numbers. No formation energy or thermal conductivity was compared.", "properties": {"density": {"bar": "met", "least_change_taken_as_resolved": "12%"}, "Young's modulus": {"bar": "missed, with an error in a change of 21% (23% among films), against a bar of 11% and 64% for predicting no change", "least_change_taken_as_resolved": "26%"}, "refractive index": {"bar": "missed, with an error in a change of 4.1% among films, against a bar of 3.5% and 19% for predicting no change", "least_change_taken_as_resolved": "7%"}, "dielectric constant κ": {"bar": "missed, with an error in a change of 37% (45% among films), against a bar of 15% and 90% for predicting no change", "least_change_taken_as_resolved": "57%"}, "Tauc gap": {"bar": "missed, with an error in a change of 23%, against a bar of 9% and 39% for predicting no change", "least_change_taken_as_resolved": "26%"}, "mean bond length": {"bar": "missed, with an error in a change of 2.7% among films, against a bar of 2% and 22% for predicting no change", "least_change_taken_as_resolved": "4%"}, "mean coordination number": {"bar": "missed, with an error in a change of 13% (15% among films), against a bar of 10% and 69% for predicting no change", "least_change_taken_as_resolved": "17%"}}}, "known_limit": "In the comparison with measurements, five of nine films with much La or Zr had a calculated κ of 1.6 to 1.8 times the measured one, though two of LaLuO₃ had a third too little. So a rise in κ that comes from adding either may not be real.", "atoms_in_the_cell": {"Al": 10, "O": 67, "Si": 6, "Ti": 7, "Zr": 13}, "density_g_per_cm3": 3.991, "youngs_modulus_gpa": 117.01, "mean_coordination": 5.111, "mean_bond_length_angstrom": 1.938, "formation_energy_ev_per_atom": -3.325, "static_dielectric_constant": 13.61, "refractive_index": 1.963, "tauc_gap_ev": 4.528, "bulk_modulus_gpa": 97.871, "shear_modulus_gpa": 44.978, "electronic_dielectric_constant": 3.73, "hse06_gap_between_levels_at_gamma_ev": 4.782, "failures": [], "structure_from_the_learned_potential": {"cubic_cell_side_angstrom": 10.813, "positions_angstrom": {"Al": [[6.177, 4.514, 6.867], [7.051, 7.337, 6.386], [8.747, 1.242, 0.781], [6.483, 3.456, 1.168], [5.849, 5.048, 9.392], [10.123, 7.881, 9.874], [7.826, 2.904, 9.115], [10.401, 8.203, 6.03], [6.983, 8.196, 9.561], [1.936, 6.85, 0.582]], "O": [[3.136, 7.145, 10.077], [2.263, 6.479, 2.302], [8.865, 7.252, 6.46], [6.476, 3.544, 5.377], [3.979, 0.068, 0.815], [1.977, 10.517, 9.952], [4.429, 1.994, 9.156], [1.675, 3.401, 3.136], [6.228, 2.844, 2.974], [7.326, 5.363, 8.01], [7.171, 0.395, 1.489], [6.812, 2.861, 7.68], [1.577, 5.237, 10.59], [1.079, 2.204, 5.914], [1.594, 9.034, 3.552], [4.395, 9.477, 8.948], [4.806, 4.95, 7.942], [7.639, 9.676, 8.735], [2.017, 4.451, 5.754], [2.574, 2.247, 0.092], [4.612, 9.386, 3.448], [10.61, 5.754, 3.54], [3.571, 8.762, 6.404], [7.946, 4.92, 3.411], [6.235, 7.745, 7.935], [7.272, 9.149, 3.338], [10.317, 9.441, 9.041], [4.655, 7.428, 1.612], [3.652, 1.429, 3.398], [6.079, 6.544, 10.319], [8.118, 2.794, 1.434], [3.037, 7.129, 4.692], [7.304, 7.072, 1.849], [4.193, 4.395, 10.244], [6.199, 9.009, 0.16], [0.82, 7.045, 5.505], [6.262, 8.772, 5.65], [8.378, 0.756, 6.96], [1.435, 0.486, 1.584], [8.438, 1.357, 9.8], [9.893, 9.74, 5.459], [9.636, 8.246, 2.406], [4.286, 2.322, 6.219], [0.127, 0.821, 3.685], [6.808, 3.816, 10.233], [5.532, 0.152, 7.04], [6.242, 5.965, 5.624], [10.42, 6.495, 8.831], [6.078, 0.379, 4.38], [10.733, 0.636, 7.683], [8.443, 1.802, 4.727], [2.544, 0.377, 7.406], [8.495, 7.928, 10.471], [9.348, 3.808, 8.985], [10.256, 4.215, 6.43], [0.436, 7.823, 0.397], [2.496, 8.742, 1.288], [9.599, 10.491, 1.087], [9.742, 5.223, 0.698], [9.996, 3.161, 3.109], [3.912, 4.416, 4.06], [10.542, 2.316, 0.691], [5.8, 5.042, 1.714], [2.571, 6.61, 7.369], [1.394, 3.906, 8.256], [1.112, 8.801, 7.006], [5.079, 2.409, 0.86]], "Si": [[6.039, 9.548, 4.239], [2.281, 7.7, 6.199], [2.48, 0.618, 0.374], [5.94, 6.581, 1.162], [0.946, 3.657, 6.679], [4.054, 2.804, 10.485]], "Ti": [[1.156, 10.27, 8.238], [8.947, 10.78, 8.558], [0.557, 2.106, 2.478], [5.033, 9.146, 7.322], [3.114, 8.193, 3.086], [8.287, 3.1, 3.345], [4.09, 1.182, 7.592]], "Zr": [[5.269, 0.942, 2.406], [9.216, 6.225, 2.297], [4.15, 8.865, 0.021], [10.13, 0.84, 5.565], [7.918, 9.215, 1.472], [9.318, 5.469, 7.643], [2.855, 5.439, 8.841], [0.484, 9.392, 1.897], [5.819, 4.792, 3.917], [2.95, 2.721, 4.678], [1.652, 5.585, 4.021], [6.779, 1.574, 5.997], [10.789, 4.014, 10.419]]}}, "structure_relaxed_by_dft": {"cubic_cell_side_angstrom": 10.804, "positions_angstrom": {"Al": [[6.179, 4.522, 6.85], [7.061, 7.34, 6.397], [8.764, 1.257, 0.768], [6.487, 3.462, 1.16], [5.861, 5.064, 9.376], [10.129, 7.879, 9.864], [7.832, 2.911, 9.102], [10.396, 8.195, 6.044], [6.989, 8.188, 9.577], [1.936, 6.859, 0.591]], "O": [[3.138, 7.165, 10.07], [2.274, 6.467, 2.303], [8.863, 7.257, 6.468], [6.45, 3.554, 5.354], [3.964, 0.078, 0.799], [1.947, 10.581, 9.918], [4.368, 2.02, 9.127], [1.656, 3.37, 3.162], [6.215, 2.845, 2.959], [7.322, 5.383, 8.004], [7.186, 0.408, 1.5], [6.817, 2.886, 7.667], [1.583, 5.258, 10.574], [1.089, 2.176, 5.891], [1.585, 9.02, 3.583], [4.37, 9.517, 8.945], [4.804, 4.956, 7.931], [7.626, 9.684, 8.773], [2.028, 4.421, 5.756], [2.565, 2.286, 0.124], [4.588, 9.36, 3.478], [10.607, 5.712, 3.504], [3.597, 8.732, 6.399], [7.946, 4.909, 3.4], [6.253, 7.754, 7.953], [7.247, 9.149, 3.335], [10.311, 9.42, 8.995], [4.65, 7.427, 1.622], [3.634, 1.409, 3.357], [6.079, 6.556, 10.313], [8.119, 2.8, 1.431], [3.042, 7.102, 4.686], [7.303, 7.072, 1.854], [4.202, 4.419, 10.247], [6.191, 9.013, 0.172], [0.808, 7.026, 5.488], [6.272, 8.772, 5.663], [8.359, 0.774, 6.973], [1.437, 0.479, 1.589], [8.43, 1.369, 9.786], [9.861, 9.737, 5.503], [9.625, 8.255, 2.427], [4.331, 2.248, 6.196], [0.077, 0.74, 3.646], [6.813, 3.827, 10.22], [5.563, 0.134, 7.068], [6.248, 5.979, 5.617], [10.435, 6.506, 8.802], [6.043, 0.381, 4.386], [10.731, 0.674, 7.685], [8.399, 1.786, 4.721], [2.545, 0.327, 7.313], [8.503, 7.908, 10.472], [9.354, 3.812, 8.979], [10.24, 4.174, 6.421], [0.419, 7.81, 0.421], [2.482, 8.736, 1.292], [9.599, 10.483, 1.05], [9.749, 5.182, 0.678], [9.984, 3.119, 3.142], [3.914, 4.37, 4.073], [10.528, 2.295, 0.697], [5.799, 5.039, 1.712], [2.542, 6.6, 7.357], [1.389, 3.877, 8.259], [1.13, 8.804, 6.968], [5.097, 2.402, 0.828]], "Si": [[6.022, 9.541, 4.252], [2.28, 7.691, 6.181], [2.468, 0.648, 0.374], [5.936, 6.582, 1.167], [0.944, 3.628, 6.678], [4.048, 2.829, 10.474]], "Ti": [[1.15, 10.285, 8.209], [8.937, 10.776, 8.549], [0.535, 2.081, 2.489], [5.041, 9.126, 7.338], [3.099, 8.185, 3.093], [8.262, 3.091, 3.345], [4.084, 1.129, 7.587]], "Zr": [[5.276, 0.951, 2.393], [9.224, 6.218, 2.263], [4.149, 8.872, 0.027], [10.102, 0.842, 5.554], [7.92, 9.226, 1.481], [9.324, 5.46, 7.635], [2.857, 5.448, 8.838], [0.47, 9.407, 1.929], [5.804, 4.821, 3.908], [2.952, 2.678, 4.685], [1.654, 5.554, 4.018], [6.742, 1.583, 5.995], [0.017, 3.987, 10.392]]}}, "run_times": ["melt and quench on the learned potential PET-MAD-S 1.6 (with VASP's single points, to correct its pressure), 6 runs (98 to 103 atoms): 4,514 to 8,905 s each on 4 vCPUs (AMD EPYC, Intel Xeon).", "r²SCAN+rVV10 relaxation in VASP, 6 runs (98 to 103 atoms): 299 to 785 s each on 16 vCPUs (AMD EPYC, Intel Xeon).", "r²SCAN response to a field in VASP, 4 runs (98 to 103 atoms): 1,020 to 2,819 s each on 16 vCPUs (AMD EPYC, Intel Xeon).", "r²SCAN+rVV10 force constants in VASP, 4 runs (98 to 103 atoms): 496 to 1,203 s each on 16 vCPUs (AMD EPYC).", "r²SCAN+rVV10 elastic constants in VASP, 5 runs (100 to 103 atoms): 796 to 1,546 s each on 16 vCPUs (AMD EPYC, Intel Xeon).", "HSE06 levels in VASP, 4 runs (98 to 103 atoms): 171 to 316 s each on 16 vCPUs (AMD EPYC, Intel Xeon).", "r²SCAN optical spectrum in VASP, 4 runs (98 to 103 atoms): 621 to 1,185 s each on 16 vCPUs (AMD EPYC, Intel Xeon).", "r²SCAN+rVV10 elastic constants in VASP, with no result: 900 s on 16 vCPUs (Intel Xeon)."]}